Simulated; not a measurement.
{"formula": "LiBa2ReN4", "space_group": "P2_1/m", "property": "lattice thermal conductivity", "of": {"temperature_K": 300}, "method": {"name": "the phonons' Boltzmann equation with three-phonon, four-phonon and isotope scattering, and wave-like tunnelling between branches, on forces from r²SCAN", "program": "The DFT code, phono3py 4.13 and FourPhonon 1.3, with our own scripts for the force constants", "known_error": "In our test of r²SCAN near 300 K on 44 crystals that are bonded in three dimensions, it lay typically 13% above single crystals' measured values and 50% above polycrystals', and one in ten was off by a factor of 2."}, "notes": ["The crystal is taken as perfectly ordered, and any mixing of its elements on one kind of site, as in a solid solution, would usually lower the conductivity, and greatly if their masses differ widely.", "The conductivity is a mean over directions, for the perfect lattice as it is at 0 K, whether or not that survives to this temperature.", "The force constants were fitted to the forces in 86 randomly displaced supercells, with Born charges found by perturbation theory with r²SCAN.", "The strongest bonds set the cubic forces' share, which says little of a loosely held atom.", "The carriers' medians are weighted by the heat that each mode carries, and that of the free path needn't be the product of the other two. These medians follow whichever modes still carry the heat, so more scattering can raise them.", "The carriers' speed along a direction is only its part that way, and the figures that name no direction are of the mean.", "Branches are counted from the lowest at each wavevector.", "The phonons' mesh has 441 wavevectors, and a listed mode's share of the heat is that of all its equivalent wavevectors together. The modes nearest Γ also stand for the longer waves that the mesh misses, so their shares, and those of the lowest frequencies, depend on the mesh.", "Tunnelling between branches is in the conductivity, and is left out of the shares of the heat and of the medians.", "An element's sites are numbered in the order in which the structure lists them.", "Wavevectors q are in the reciprocal axes of the conventional cell.", "The values leave out spin–orbit coupling.", "The remaining notes are on the crystal's structure and ground state.", "The gap in r²SCAN is typically 20 to 30% too narrow, by our tests."], "values": {"conductivity_W_per_m_K": 3.1, "conductivity_by_axis_W_per_m_K": {"a": 2.4, "b": 4.3, "c": 2.2}, "principal_conductivities_W_per_m_K": [2.1, 2.8, 4.3], "isotopically_pure_conductivity_W_per_m_K": 3.1, "conductivity_in_100_nm_grains_W_per_m_K": 2.2, "conductivity_by_axis_within_one_100_nm_grain_W_per_m_K": {"a": 1.8, "b": 3.0, "c": 1.7}, "frequency_below_which_heat_is_carried_in_100_nm_grains_cm-1": {"50%": 56, "90%": 350}, "percent_of_heat_by_the_lowest_three_branches_in_100_nm_grains": 60, "lattice_thermal_diffusivity_mm2_per_s": 1.6, "isochoric_heat_capacity_MJ_per_m3_K": 1.86, "heat_carriers": {"median_free_path_nm": 26, "median_speed_km_per_s": 2.1, "median_lifetime_ps": 11, "percent_of_heat_capacity_that_carries_half_the_heat": 1.2}, "heat_carriers_along_the_best_direction": {"median_speed_km_per_s": 1.8, "median_lifetime_ps": 11, "percent_of_heat_capacity_that_carries_half_the_heat": 0.73}, "heat_carriers_along_the_worst_direction": {"median_speed_km_per_s": 1.3, "median_lifetime_ps": 9.1, "percent_of_heat_capacity_that_carries_half_the_heat": 0.98}, "frequency_below_which_heat_is_carried_cm-1": {"50%": 45, "90%": 221}, "percent_of_heat_by_frequency_cm-1": {"0 to 50": 56, "50 to 100": 26, "100 to 150": 5, "150 to 200": 2, "200 to 250": 1, "250 to 300": 1, "300 to 350": 1, "350 to 400": 3, "over 400": 5}, "percent_of_heat_by_branch": {"1": 23, "2": 24, "3": 24, "4": 3, "5": 2, "6": 1, "7 to 48": 23}, "modes_that_carry_the_most_heat": [{"branch": 2, "at": "q = (0, 1/9, 0)", "equivalent_wavevectors": 2, "frequency_cm-1": 16, "speed_km_per_s": 2.6, "lifetime_ps": 140, "percent_of_heat": 3.7}, {"branch": 3, "at": "q = (1/7, 1/9, 0)", "equivalent_wavevectors": 4, "frequency_cm-1": 41, "speed_km_per_s": 4.0, "lifetime_ps": 27, "percent_of_heat": 3.2}, {"branch": 3, "at": "q = (0, 1/9, 1/7)", "equivalent_wavevectors": 4, "frequency_cm-1": 39, "speed_km_per_s": 4.2, "lifetime_ps": 24, "percent_of_heat": 3.0}, {"branch": 3, "at": "q = (0, 1/9, 0)", "equivalent_wavevectors": 2, "frequency_cm-1": 30, "speed_km_per_s": 4.7, "lifetime_ps": 27, "percent_of_heat": 2.3}, {"branch": 3, "at": "q = (1/7, 0, 0)", "equivalent_wavevectors": 2, "frequency_cm-1": 32, "speed_km_per_s": 4.0, "lifetime_ps": 27, "percent_of_heat": 2.1}, {"branch": 1, "at": "q = (1/7, 1/9, −1/7)", "equivalent_wavevectors": 4, "frequency_cm-1": 21, "speed_km_per_s": 2.2, "lifetime_ps": 52, "percent_of_heat": 1.9}, {"branch": 2, "at": "q = (0, 0, 1/7)", "equivalent_wavevectors": 2, "frequency_cm-1": 16, "speed_km_per_s": 2.4, "lifetime_ps": 80, "percent_of_heat": 1.9}, {"branch": 1, "at": "q = (1/7, 0, 0)", "equivalent_wavevectors": 2, "frequency_cm-1": 16, "speed_km_per_s": 2.1, "lifetime_ps": 71, "percent_of_heat": 1.5}], "heat_capacity_weighted_anharmonic_linewidth_percent_of_frequency": 1.8, "cubic_forces_at_classical_thermal_displacements_percent_of_harmonic": 15, "four_phonon_percent_of_heat_carrying_phonons_scattering": 9, "tunnelling_percent_of_conductivity": 5}, "structure": {"cell": {"a": 6.54, "b": 6.002, "c": 7.485, "beta": 109.71}, "sites": [["Li", "2e", 0.15, 0.25, 0.3644], ["Ba", "2e", 0.6912, 0.25, 0.4217], ["Ba", "2e", 0.7647, 0.25, 0.946], ["Re", "2e", 0.2073, 0.25, 0.7861], ["N", "2e", 0.3727, 0.25, 0.0337], ["N", "2e", 0.3793, 0.25, 0.6343], ["N", "4f", 0.032, 0.0077, 0.7347]], "relaxed_in": "r²SCAN", "starting_structure": "a calculated one from the Materials Project"}, "ground_state": {"method": "r²SCAN", "program": "dft", "energy_above_hull_meV_per_atom": 0, "magnetic_order": "none"}, "notes_on_the_results": {"notes": ["The direction of the lowest principal value lies 28° from c.", "The conductivity would be 11% higher without four-phonon scattering, and 1% lower in the relaxation-time approximation.", "Our own correction for the longest sound waves, which phono3py's mesh samples poorly, gives 12% of the conductivity.", "The grains' walls are taken to scatter every phonon. The conductivity in grains includes 0.17 W/(m K) of tunnelling, which was calculated again with the walls' scattering added to the modes' widths. The values by axis within one grain include tunnelling.", "Tunnelling isn't calculated again for the mean values without four-phonon scattering and with one isotope of each element, but is held at 0.16 W/(m K).", "By the fitted force constants, the lowest optical mode at Γ is 67 cm⁻¹, moving the atoms mostly along b, with 88% of its kinetic energy on Ba (62% on Ba2 and 26% on Ba1); and the lowest mode of the waves that double the cell, at q = (1/2, 0, 1/2), is 34 cm⁻¹, with 45% of its kinetic energy on Re, 40% on Ba (23% on Ba2 and 18% on Ba1) and 13% on N. Under 40 cm⁻¹ the fit can be off by tens of cm⁻¹, and can hide a weak instability. A mode can be low because its atoms are heavy, so these shares needn't show which atom is held most loosely.", "A separate calculation of its harmonic spectrum, by frozen waves, found no imaginary mode at its own wavevectors."]}, "run_times": {"this_property": ["Drawing of randomly displaced supercells: 2 s on 4 vCPUs (Intel Xeon).", "r²SCAN single point, 74 runs: from 7 s (48 atoms, 2×2×2 k-mesh) to 22 s (80 atoms, 2×2×2 k-mesh) on 16 vCPUs (AMD EPYC), summing to 13 min.", "r²SCAN single point, 16 runs: from 11 s (48 atoms, 4 k-points) to 21 s (80 atoms, 2 k-points) on 4 vCPUs (AMD EPYC), summing to 4.5 min.", "r²SCAN DFPT permittivity and Born charges with their ground state (16 atoms, 60 k-points, further k-points of its own for the field's response): 23 s on 16 vCPUs (AMD EPYC).", "phono3py and FourPhonon, phonon Boltzmann transport with three-phonon scattering and randomly sampled four-phonon processes, after a fit of force constants to given forces (16 atoms, 441 three-phonon q-points): 7.6 min on 16 vCPUs (AMD EPYC).", "Together these used 5.9 vCPU-hours."]}}